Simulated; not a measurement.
{"formula": "Mg6PdBi3", "space_group": "P2_1/m", "property": "Bader charges", "method": {"name": "r²SCAN+rVV10, with Bader's analysis of the density", "program": "our DFT code", "known_error": "In our tests on over 100 crystals, our DFT code's and VASP's mean charges of an element differed by 0.01 e in the median, and by about 0.3 e at most, in perchlorates, where our DFT code's match a calculation with all the electrons."}, "notes": ["Sites are numbered by element in the order of the structure's list, and are given only where an element's atoms differ by 0.05 e or more.", "A Bader charge is not an oxidation state: in a salt it's usually smaller, and in an alloy it also counts how the atoms share the space.", "Our own script averages the atoms' charges, and gives any maximum of the density on a bond between two like atoms of a non-metal or metalloid to those atoms.", "Electrons between the atoms, as in an electride, count as an atom's unless the density has a maximum there.", "The values leave out spin–orbit coupling."], "caution": "The crystal's structure or ground state is in some doubt; see the notes after the results.", "structure": {"cell": {"a": 9.745, "b": 4.478, "c": 12.404, "beta": 108.35}, "sites": [["Mg", "2e", 0.0666, 0.25, 0.4472], ["Mg", "2e", 0.1384, 0.25, 0.7004], ["Mg", "2e", 0.3795, 0.25, 0.5796], ["Mg", "2e", 0.6353, 0.25, 0.1942], ["Mg", "2e", 0.7254, 0.25, 0.6082], ["Mg", "2e", 0.8944, 0.25, 0.0541], ["Pd", "2e", 0.7835, 0.25, 0.4112], ["Bi", "2e", 0.4264, 0.25, 0.3193], ["Bi", "2e", 0.5676, 0.25, 0.938], ["Bi", "2e", 0.9406, 0.25, 0.8311]], "relaxed_in": "r²SCAN+rVV10", "starting_structure": "a calculated one from the Alexandria database"}, "values": {"mean_charges_e": {"Mg": 1.44, "Pd": -4.03, "Bi": -1.53}, "charges_of_unlike_sites_e": {"Mg1": 1.42, "Mg2": 1.37, "Mg3": 1.5, "Mg4": 1.39, "Mg5": 1.48, "Mg6": 1.47, "Bi1": -1.65, "Bi2": -0.92, "Bi3": -2.03}, "mean_basin_volumes_Å3": {"Mg": 8.7, "Pd": 52.6, "Bi": 50.7}}, "ground_state": {"method": "r²SCAN+rVV10", "program": "our DFT code", "energy_above_hull_meV_per_atom": 141, "magnetic_order": "none"}, "notes_on_the_results": {"notes": ["The remaining notes are on the crystal's structure and ground state.", "Started from a learned potential's guess instead, DFT relaxes the crystal into another form, with space group P2_1/m and 24.41 Å³ per atom, which is 18 meV per atom lower, and which the energy above the hull doesn't count."]}, "run_times": {"this_property": ["Our DFT code, r²SCAN+rVV10 single point with Bader charges (20 atoms, 180 k-points): 40 s on 16 vCPUs (Intel Xeon)."]}}